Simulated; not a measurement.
{"formula": "BaGa2SiSe6", "space_group": "P1", "property": "lattice thermal conductivity", "of": {"temperature_K": 600}, "method": {"name": "the phonons' Boltzmann equation with three-phonon, four-phonon and isotope scattering, and wave-like tunnelling between branches, on forces from r²SCAN+rVV10", "program": "The DFT code, phono3py 4.13 and FourPhonon 1.3, with our own scripts for the force constants", "known_error": "In our test of r²SCAN near 300 K on 7 crystals with such strongly damped phonons, it was typically a factor of 1.4 from the measured value, and mostly too low."}, "notes": ["The crystal is taken as perfectly ordered, and any mixing of its elements on one kind of site, as in a solid solution, would usually lower the conductivity, and greatly if their masses differ widely.", "The conductivity is a mean over directions, for the perfect lattice as it is at 0 K, whether or not that survives to this temperature.", "The force constants were fitted to the forces in 296 randomly displaced supercells, with Born charges found by perturbation theory with r²SCAN.", "The strongest bonds set the cubic forces' share, which says little of a loosely held atom.", "The carriers' medians are weighted by the heat that each mode carries, and that of the free path needn't be the product of the other two. These medians follow whichever modes still carry the heat, so more scattering can raise them.", "Branches are counted from the lowest at each wavevector.", "The phonons' mesh has 891 wavevectors, and a listed mode's share of the heat is that of all its equivalent wavevectors together. The modes nearest Γ also stand for the longer waves that the mesh misses, so their shares, and those of the lowest frequencies, depend on the mesh. The four-phonon rates are sampled at random, so the lifetime and share of a mode that is scattered mostly that way can be far off.", "Tunnelling between branches is in the conductivity, and is left out of the shares of the heat and of the medians.", "An element's sites are numbered in the order in which the structure lists them.", "Wavevectors q are in the reciprocal axes of the conventional cell.", "The remaining notes are on the crystal's structure and ground state.", "The gap in r²SCAN+rVV10 is typically 20 to 30% too narrow, by our tests."], "caution": "Some of these results are doubtful; see the notes after them.", "structure": {"cell": {"a": 6.411, "b": 6.518, "c": 6.644, "alpha": 98.99, "beta": 103.7, "gamma": 98.1}, "sites": [["Ba", "1a", 0, 0, 0], ["Ga", "1a", 0.5352, 0.395, 0.8318], ["Ga", "1a", 0.7988, 0.5354, 0.423], ["Si", "1a", 0.3809, 0.8255, 0.5637], ["Se", "1a", 0.1252, 0.5983, 0.2958], ["Se", "1a", 0.244, 0.131, 0.5821], ["Se", "1a", 0.4367, 0.7412, 0.8892], ["Se", "1a", 0.5724, 0.2576, 0.1487], ["Se", "1a", 0.6999, 0.8804, 0.4719], ["Se", "1a", 0.8844, 0.4487, 0.7651]], "relaxed_in": "r²SCAN+rVV10", "starting_structure": "a calculated one from the Materials Project"}, "values": {"conductivity_W_per_m_K": 0.51, "conductivity_by_axis_W_per_m_K": {"a": 0.49, "b": 0.53, "c": 0.49}, "principal_conductivities_W_per_m_K": [0.48, 0.49, 0.57], "isotopically_pure_conductivity_W_per_m_K": 0.52, "conductivity_in_100_nm_grains_W_per_m_K": 0.47, "conductivity_by_axis_within_one_100_nm_grain_W_per_m_K": {"a": 0.44, "b": 0.49, "c": 0.45}, "frequency_below_which_heat_is_carried_in_100_nm_grains_cm-1": {"50%": 31, "90%": 113}, "percent_of_heat_by_the_lowest_three_branches_in_100_nm_grains": 76, "lattice_thermal_diffusivity_mm2_per_s": 0.33, "isochoric_heat_capacity_MJ_per_m3_K": 1.55, "heat_carriers": {"median_free_path_nm": 7.6, "median_speed_km_per_s": 1.9, "median_lifetime_ps": 3.8, "percent_of_heat_capacity_that_carries_half_the_heat": 0.69}, "frequency_below_which_heat_is_carried_cm-1": {"50%": 30, "90%": 105}, "percent_of_heat_by_frequency_cm-1": {"0 to 20": 23, "20 to 40": 47, "40 to 60": 11, "60 to 80": 5, "80 to 100": 3, "100 to 120": 3, "120 to 140": 2, "140 to 160": 1, "over 160": 5}, "percent_of_heat_by_branch": {"1": 28, "2": 26, "3": 25, "4": 1, "5": 2, "6": 1, "7 to 30": 17}, "modes_that_carry_the_most_heat": [{"branch": 3, "at": "q = (0, 1/9, 0)", "equivalent_wavevectors": 2, "frequency_cm-1": 22, "speed_km_per_s": 3.7, "lifetime_ps": 12, "percent_of_heat": 3.0}, {"branch": 3, "at": "q = (0, 0, 1/9)", "equivalent_wavevectors": 2, "frequency_cm-1": 22, "speed_km_per_s": 3.6, "lifetime_ps": 9.8, "percent_of_heat": 2.4}, {"branch": 3, "at": "q = (1/11, 0, 0)", "equivalent_wavevectors": 2, "frequency_cm-1": 18, "speed_km_per_s": 3.7, "lifetime_ps": 11, "percent_of_heat": 2.2}, {"branch": 3, "at": "q = (1/11, 0, −1/9)", "equivalent_wavevectors": 2, "frequency_cm-1": 20, "speed_km_per_s": 3.2, "lifetime_ps": 12, "percent_of_heat": 2.2}, {"branch": 2, "at": "q = (1/11, 0, −1/9)", "equivalent_wavevectors": 2, "frequency_cm-1": 16, "speed_km_per_s": 2.7, "lifetime_ps": 13, "percent_of_heat": 1.6}, {"branch": 2, "at": "q = (0, 1/9, −1/9)", "equivalent_wavevectors": 2, "frequency_cm-1": 17, "speed_km_per_s": 2.4, "lifetime_ps": 13, "percent_of_heat": 1.3}, {"branch": 1, "at": "q = (1/11, 0, 0)", "equivalent_wavevectors": 2, "frequency_cm-1": 7, "speed_km_per_s": 1.8, "lifetime_ps": 26, "percent_of_heat": 1.3}, {"branch": 3, "at": "q = (1/11, −1/9, 0)", "equivalent_wavevectors": 2, "frequency_cm-1": 26, "speed_km_per_s": 3.6, "lifetime_ps": 5.7, "percent_of_heat": 1.3}], "heat_capacity_weighted_anharmonic_linewidth_percent_of_frequency": 4.8, "that_linewidth_without_four_phonon_scattering_percent": 3.1, "cubic_forces_at_classical_thermal_displacements_percent_of_harmonic": 24, "four_phonon_percent_of_heat_carrying_phonons_scattering": 20, "tunnelling_percent_of_conductivity": 29}, "ground_state": {"method": "r²SCAN+rVV10", "program": "dft", "energy_above_hull_meV_per_atom": 0, "magnetic_order": "none"}, "notes_on_the_results": {"notes": ["The direction of the lowest principal value lies 27° from a.", "The conductivity would be 21% higher without four-phonon scattering, and unchanged in the relaxation-time approximation.", "Our own correction for the longest sound waves, which phono3py's mesh samples poorly, gives 10% of the conductivity.", "The grains' walls are taken to scatter every phonon. The conductivity in grains includes 0.15 W/(m K) of tunnelling, which was calculated again with the walls' scattering added to the modes' widths. The values by axis within one grain include tunnelling.", "Tunnelling isn't calculated again for the mean values without four-phonon scattering and with one isotope of each element, but is held at 0.15 W/(m K).", "By the fitted force constants, the lowest optical mode at Γ is 51 cm⁻¹, with 77% of its kinetic energy on Ba and 16% on Se; and the lowest mode of the waves that double the cell, at q = (0, 0, 1/2), is 27 cm⁻¹, moving the atoms mostly along a, with 53% of its kinetic energy on Se (12% on Se5 and 12% on Se3), 28% on Ba and 15% on Ga. Under 40 cm⁻¹ the fit can be off by tens of cm⁻¹, and can hide a weak instability. A mode can be low because its atoms are heavy, so these shares needn't show which atom is held most loosely.", "At 600 K its phonons are strongly damped. Heat then also shifts their frequencies, which is left out, and can change the value by a third or more.", "A separate calculation of its harmonic spectrum, by frozen waves, found no imaginary mode at its own wavevectors."]}, "run_times": {"this_property": ["Drawing of randomly displaced supercells: 2 s on 4 vCPUs (AMD EPYC).", "r²SCAN+rVV10 single point, 288 runs: from 7 s (30 atoms, 2×2×2 k-mesh) to 23 s (50 atoms, 9 k-points) on 16 vCPUs (AMD EPYC), summing to 58 min.", "r²SCAN+rVV10 single point, 12 runs (40 atoms, 4 k-points): 17 to 24 s each on 4 vCPUs (AMD EPYC), summing to 3.9 min.", "r²SCAN DFPT permittivity and Born charges with their ground state (10 atoms, 60 k-points, further k-points of its own for the field's response): 48 s on 16 vCPUs (AMD EPYC).", "phono3py and FourPhonon, phonon Boltzmann transport with three-phonon scattering and randomly sampled four-phonon processes, after a fit of force constants to given forces (10 atoms, 891 three-phonon q-points): 14 min on 16 vCPUs (AMD EPYC).", "Together these used 20 vCPU-hours."]}}